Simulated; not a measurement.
{"formula": "K3OCl", "space_group": "Pnma", "property": "lattice thermal conductivity", "of": {"temperature_K": 600}, "method": {"name": "the phonons' Boltzmann equation with three-phonon, four-phonon and isotope scattering, and wave-like tunnelling between branches, on forces from r²SCAN+rVV10", "program": "The DFT code, phono3py 4.13 and FourPhonon 1.3, with our own scripts for the force constants", "known_error": "In our tests near 300 K, some in PBEsol, crystals that were too anharmonic for this method or had imaginary modes came out at 0.3 to 4 times the measured value."}, "notes": ["The crystal is taken as perfectly ordered, and any mixing of its elements on one kind of site, as in a solid solution, would usually lower the conductivity, and greatly if their masses differ widely.", "An element's sites are numbered in the order in which the structure lists them.", "Wavevectors q are in the reciprocal axes of the conventional cell.", "The remaining notes are on the crystal's structure and ground state.", "The gap in r²SCAN+rVV10 is typically 20 to 30% too narrow, by our tests."], "caution": "Some of these results are doubtful; see the notes after them.", "values": {"conductivity_W_per_m_K": null}, "structure": {"cell": {"a": 7.265, "b": 10.146, "c": 7.09}, "sites": [["K", "4c", 0.022, 0.25, 0.0721], ["K", "8d", 0.2082, 0.0383, 0.7069], ["O", "4a", 0, 0, 0], ["Cl", "4c", 0.4532, 0.25, 0.9876]], "relaxed_in": "r²SCAN+rVV10", "starting_structure": "a calculated one from the Materials Project"}, "ground_state": {"method": "r²SCAN+rVV10", "program": "dft", "energy_above_hull_meV_per_atom": 23, "magnetic_order": "none"}, "notes_on_the_results": {"notes": ["The conductivity isn't settled, since in displacements as large as thermal motion's at 600 K the cubic forces are 41.8% of the harmonic ones, and we trust force constants of the lattice at rest only up to 30%. The fitted force constants give no imaginary phonon.", "Its phonons' widths are on average 51.5% of their frequencies, counting none as over 100%, where we trust this perturbation theory only up to 8%. Without four-phonon scattering, whose calculated rates are unsure once they are so high, the mean width would be 26.9%. The solution itself came to 0.37 W/(m K), as a mean over directions. That and the figures below may be far off, and count as no values. In our tests, crystals that were too anharmonic mostly came out at 0.4 to 0.9 times their measured conductivities, but CuI at 4 times. The force constants were fitted to the forces in 70 randomly displaced supercells, with Born charges found by perturbation theory with r²SCAN.", "By direction, the solution came to 0.38 W/(m K) along a, 0.36 along b and 0.38 along c.", "The heat capacity is 1.56 MJ/(m³ K). In displacements as large as classical thermal motion's, the cubic forces are 42% of the harmonic ones. The strongest bonds set that figure, which says little of a loosely held atom. Over all the modes, most of which carry little heat, the phonons' widths are on average 51.5% of their frequencies, and would be 26.9% without four-phonon scattering. Four-phonon collisions make 42% of the scattering of those that carry the heat.", "Half of the heat is carried by phonons below 133 cm⁻¹, and nine tenths below 282, in a spectrum that reaches 349 and whose widest gap runs from 216 to 249. Half is carried by free paths of over 0.22 nm, in modes that hold 7.4% of the heat capacity. Half is carried by phonons that are faster than 1.5 km/s, and half by those that live longer than 0.18 ps. These medians follow whichever modes still carry the heat, so more scattering can raise them.", "By frequency, in steps of 50 cm⁻¹ from zero, the shares of the heat are 32, 10, 14, 20, 2, 16 and 5%. By branch, counted from the lowest at each wavevector, the first 6 carry 12, 12, 6, 1, 0 and 0%, and the other 54 together 68%.", "These are the 8 modes with the largest shares of the heat on this mesh of 315 wavevectors, each with its number of equivalent wavevectors, its frequency, speed and lifetime, and their joint share: branch 1 at q = (1/7, 0, 0), ×2, 15 cm⁻¹, 2.2 km/s, 4.1 ps, 3.0%; branch 2 at q = (0, 1/5, 0), ×2, 15 cm⁻¹, 2.2 km/s, 2.6 ps, 1.9%; branch 2 at q = (1/7, 0, 1/9), ×4, 18 cm⁻¹, 2.0 km/s, 1.9 ps, 1.8%; branch 1 at q = (0, 0, 1/9), ×2, 11 cm⁻¹, 2.1 km/s, 3.8 ps, 1.7%; branch 3 at q = (1/7, 1/5, 0), ×4, 38 cm⁻¹, 3.5 km/s, 0.56 ps, 1.7%; branch 2 at q = (0, 0, 1/9), ×2, 13 cm⁻¹, 2.3 km/s, 2.7 ps, 1.5%; branch 1 at q = (1/7, 0, 1/9), ×4, 15 cm⁻¹, 1.7 km/s, 2.1 ps, 1.4%; branch 1 at q = (1/7, 1/5, 1/9), ×8, 20 cm⁻¹, 1.8 km/s, 0.89 ps, 1.2%. The modes nearest Γ also stand for the longer waves that the mesh misses, so their shares, and those of the lowest frequencies, depend on the mesh. The four-phonon rates are sampled at random, so the lifetime and share of a mode that is scattered mostly that way can be far off.", "It would be 18% higher without four-phonon scattering, the same with one isotope of each element, and the same by relaxation times, which treat every collision as resisting the flow. Tunnelling between modes gives 82% of it, or 0.30 W/(m K), which is left out of the shares of the heat above. In grains of 100 nm, whose walls scatter every phonon, it is 0.37 W/(m K), or 100% as much. That includes 0.30 W/(m K) of tunnelling, which was calculated again with the walls' scattering added to the modes' widths. Of the heat in those grains, tunnelling aside, half is carried below 135 cm⁻¹ and nine tenths below 283, and the lowest three branches carry 29%. With tunnelling, the conductivity within such a grain is 0.38 W/(m K) along a, 0.36 along b and 0.38 along c. Tunnelling isn't calculated again for the mean values without four-phonon scattering and with one isotope of each element, but is held at 0.30 W/(m K).", "By the fitted force constants, the lowest optical mode at Γ is 40 cm⁻¹, with 86% of its kinetic energy on K (85% on K2); and the lowest mode of the waves that double the cell, at q = (0, 1/2, 1/2), is 12 cm⁻¹, with 73% of its kinetic energy on K (44% on K1 and 29% on K2) and 24% on Cl. Under 40 cm⁻¹ the fit can be off by tens of cm⁻¹, and can hide a weak instability. A mode can be low because its atoms are heavy, so these shares needn't show which atom is held most loosely.", "At 600 K its phonons are strongly damped. Heat then also shifts their frequencies, which is left out, and can change the value by a third or more.", "In its harmonic spectrum, by frozen waves, a mode at Γ or on the zone's boundary is too soft, beside the calculation's noise, to be sure of its frequency or that it's real.", "The remaining notes are on the crystal's structure and ground state.", "Only estimates put some other structures of this formula higher, so one may still be lower. They rest on stored DFT results in the DFT code's r²SCAN, shifted by a fit to the scale of the DFT code's r²SCAN+rVV10. Only the shift depends on structures that a learned potential relaxed."]}, "run_times": {"this_property": ["Drawing of randomly displaced supercells: 2 s on 4 vCPUs (AMD EPYC).", "r²SCAN+rVV10 single point, 74 runs: from 11 s (60 atoms, 4 k-points) to 87 s (100 atoms, 12 k-points) on 16 vCPUs, summing to 30 min.", "r²SCAN DFPT permittivity and Born charges with their ground state (20 atoms, 54 k-points, further k-points of its own for the field's response): 38 s on 16 vCPUs (AMD EPYC).", "phono3py and FourPhonon, phonon Boltzmann transport with three-phonon scattering and randomly sampled four-phonon processes, after a fit of force constants to given forces (20 atoms, 315 three-phonon q-points): 4.5 min on 16 vCPUs (Intel Xeon).", "Together these used 9.5 vCPU-hours."]}}